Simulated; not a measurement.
{"material": "R3m NiS(11-20) on I-4 Ni₃P(110)", "family": "joints between two conductors", "design": {"substrate": "Ni3P", "film": "NiS", "fit": 1}, "method": "One abrupt interface between two stoichiometric slabs in vacuum, at 0 K, with the film strained to the substrate. Indices are on the axes of each space group's standard setting. Each crystal was relaxed beforehand in r²SCAN+rVV10 in VASP. The learned potential PET-MAD ranked its faces and endings, and with D3 chose the arrangement, and but for magnetic metals and some other magnets set the film's thinning and inner displacements and each slab's far face, which DFT holds as they are. r²SCAN+rVV10 in our DFT code (PAW, 480 eV, dipole correction) relaxed up to 6 Å on each side of the interface, and the same atoms of each slab alone, for up to three pairs of endings. The values are those of the pair with the highest work of separation less the cost of its two cuts, which is the potential's less what the bare slabs gain in DFT.", "check_against_measurements": {"summary": "The works were compared with published values for 30 pairs. The 6 pairs of solid elements, whose values rest on estimated surface energies, were 0.27 J/m² off (root mean square), but the 24 of a metal on a carbide, nitride or boride, mostly measured as liquid drops and then raised by 28% (the median by which the solid metals' calculated surface energies exceed their liquids' measured surface tensions), were 1.3 J/m² too high on average, and their differences hardly beat predicting none (1.15 against 1.26 J/m²). The work functions of 41 faces, nearly all of elements, were 0.31 eV off, and 0.11 eV too low on average. Works between other compounds, and the distance, are unchecked. About a fifth of the library was added after this comparison: most of its magnets, ordered alloys and semimetals, every crystal of over 24 atoms, and those with Pr, Nd or a noble gas.", "properties": {"work of separation": {"bar": "missed, with an error in a change of 1.18 J/m², against a bar of 0.45 and 1.44 for predicting no change", "least_change_taken_as_resolved": "1.45 J/m²"}, "contact potential": {"bar": "missed, with an error in a change of 0.41 eV, against a bar of 0.30 and 0.82 for predicting no change", "least_change_taken_as_resolved": "0.45 eV"}}}, "warnings": ["Nothing tests whether the two crystals would react, or whether this interface could be grown. Other faces, endings or oxygen contents can give very different values."], "caution": "Some of these results are doubtful; see the notes after them.", "substrate": {"formula": "Ni3P", "space_group": "I-4", "lattice_lengths_A": [8.844, 8.844, 4.317], "face": "(110)", "cells_in_the_ending": 1, "outer_planes_before_relaxing": "Ni₂, NiP at 0.4 Å, P at 1.0 Å, Ni at 1.3 Å", "bare_work_function_eV": 4.89}, "film": {"formula": "NiS", "space_group": "R3m", "lattice_lengths_A": [9.471, 9.471, 3.118], "face": "(11-20)", "cells_in_the_ending": 1, "outer_planes_before_relaxing": "Ni, S at 0.3 Å, S at 1.9 Å, Ni at 2.2 Å", "note": "The lattice lengths are the unstrained crystal's, and the bare levels the strained film's.", "bare_work_function_eV": 5.61}, "fit": "5 cells of NiS(11-20) on 3 of Ni₃P(110), with [1-10-4] along [1-1-1], in 81.0 Å² and 186 atoms; the film is strained by −1.3% and −3.7% in the plane and +2.3% along its normal", "values": {"work_of_separation_J_per_m2": 1.94, "shortest_distance_across_A": 2.11, "contact_potential_eV": 0.73}, "standard_errors": {}, "definitions": {"work_of_separation_J_per_m2": "The energy to part the interface into two relaxed slabs, with the film still strained.", "shortest_distance_across_A": "The shortest distance between an atom of the substrate and one of the film.", "contact_potential_eV": "The film's work function less the substrate's, on the bare faces that join."}, "search": ["the learned potential PET-MAD, with D3's dispersion, relaxed 48 placings of 3 pairs of endings, and has a work of separation of 1.99 J/m² for this one", "Ni₃P ends, before relaxing and in one cell of its face, in Ni₂, NiP at 0.4 Å, P at 1.0 Å, Ni at 1.3 Å", "NiS ends, before relaxing and in one cell of its face, in Ni, S at 0.3 Å, S at 1.9 Å, Ni at 2.2 Å"], "other_endings": ["in the same DFT with NiS ending in NiS, Ni at 1.2 Å, S at 1.6 Å, which ranks 0.23 J/m² behind: contact potential +0.38 eV and work of separation 1.70 J/m² (its joined cell's furthest atom, of Ni, moved 0.73 Å)", "in the same DFT with NiS ending in S, Ni at 0.3 Å, NiS at 1.6 Å, Ni at 2.8 Å, which ranks 0.29 J/m² behind: contact potential +0.49 eV and work of separation 1.61 J/m² (its joined cell's furthest atom, of S, moved 0.39 Å)"], "bonding": "shortest distance across 2.11 Å (S–Ni, the film's atom first); contacts within 1.17 times their covalent radii and 0.7 Å of both atoms' shortest: S–Ni 8.6 per nm² at 2.11–2.43 Å, Ni–P 2.5 per nm² at 2.19–2.36 Å, Ni–Ni 16.1 per nm² at 2.43–2.78 Å", "structure": {"cell_A": [[-2.158, 6.254, 0.0], [-10.792, -6.254, 0.0], [0.0, 0.0, 40.32]], "symbols": "Ni Ni P Ni P Ni Ni Ni Ni Ni Ni P Ni P Ni Ni Ni Ni P Ni P Ni Ni Ni Ni Ni Ni P Ni P Ni Ni Ni Ni P Ni P Ni Ni Ni Ni Ni Ni P Ni P Ni Ni Ni Ni P Ni P Ni Ni Ni Ni Ni Ni P Ni P Ni Ni Ni Ni P Ni P Ni Ni Ni Ni Ni Ni P Ni P Ni Ni Ni Ni P Ni P Ni Ni Ni Ni Ni Ni P Ni P Ni Ni Ni S Ni S S Ni Ni S Ni S S Ni Ni S Ni S S Ni Ni S Ni S S Ni Ni S Ni S S Ni Ni S Ni S S Ni Ni S Ni S S Ni Ni S Ni S S Ni Ni S Ni S S Ni Ni S Ni S S Ni Ni S Ni S S Ni Ni S Ni S S Ni Ni S Ni S S Ni Ni S Ni S S Ni Ni S Ni S S Ni", "substrate_atoms": 96, "positions_from_the_learned_potential_A": [[-3.12, -0.89, 7.14], [-4.3, 2.96, 7.19], [-3.13, 4.74, 7.32], [-5.37, 0.66, 7.42], [-7.52, 1.2, 7.74], [-6.38, 3.03, 8.22], [-4.31, -0.67, 9.21], [-4.33, 4.32, 9.27], [-4.33, 1.93, 9.58], [-6.49, 0.71, 9.7], [-6.43, 3.34, 10.6], [-3.32, 5.22, 10.94], [-3.32, -0.63, 11.51], [-7.48, 1.64, 11.47], [-4.34, 3.45, 11.83], [-5.3, 1.04, 11.89], [-3.12, 5.21, 13.19], [-6.49, 2.83, 13.2], [-3.15, -1.62, 13.58], [-7.67, 0.68, 13.58], [-5.49, 1.08, 14.14], [-4.29, 2.95, 14.5], [-2.14, -0.66, 15.34], [-4.35, -1.92, 15.44], [-6.54, 1.97, 15.84], [-4.29, 0.71, 15.91], [-4.17, 3.5, 16.89], [-3.36, -0.98, 17.13], [-1.11, -0.5, 17.9], [-5.23, 1.74, 17.58], [-6.45, 3.54, 18.01], [-7.63, 1.23, 18.09], [-11.76, -0.89, 7.14], [-10.77, -3.3, 7.19], [-9.61, -1.52, 7.32], [-1.06, 0.66, 7.42], [-3.2, 1.2, 7.74], [-2.06, 3.03, 8.22], [-2.15, 5.59, 9.21], [-10.81, -1.93, 9.27], [-10.8, -4.32, 9.58], [-2.17, 0.71, 9.7], [-2.12, 3.34, 10.6], [-9.8, -1.03, 10.94], [-11.95, -0.63, 11.51], [-3.16, 1.64, 11.47], [-10.81, -2.8, 11.83], [-0.98, 1.04, 11.89], [-9.62, -1.03, 13.21], [-2.17, 2.84, 13.19], [-11.78, -1.62, 13.62], [-3.34, 0.68, 13.56], [-1.15, 1.06, 14.1], [-10.75, -3.34, 14.44], [-10.78, -0.63, 15.39], [-2.16, 4.36, 15.51], [-2.24, 1.99, 15.71], [-10.78, -5.61, 15.87], [-10.74, -2.83, 16.77], [-11.94, -1.0, 17.29], [-9.86, -0.47, 17.89], [-1.05, 1.66, 17.45], [-2.06, 3.43, 18.15], [-3.19, 0.97, 18.17], [-7.44, -0.89, 7.14], [-6.45, -3.3, 7.19], [-5.29, -1.52, 7.32], [-9.69, 0.66, 7.42], [-9.67, -5.05, 7.74], [-8.54, -3.22, 8.22], [-8.63, -0.67, 9.21], [-6.49, -1.93, 9.27], [-8.64, 1.93, 9.58], [-10.81, 0.71, 9.7], [-8.59, -2.91, 10.6], [-5.48, -1.03, 10.94], [-7.63, -0.63, 11.51], [-9.64, -4.61, 11.47], [-6.5, -2.8, 11.83], [-9.61, 1.04, 11.89], [-5.3, -1.03, 13.19], [-8.64, -3.42, 13.2], [-7.47, -1.61, 13.6], [-9.78, -5.59, 13.55], [-9.8, 1.08, 14.16], [-6.44, -3.31, 14.49], [-6.46, -0.64, 15.35], [-8.65, -1.87, 15.48], [-8.7, -4.23, 15.8], [-8.67, 0.71, 15.98], [-6.43, -2.82, 16.86], [-7.57, -0.93, 17.22], [-5.49, -0.43, 17.82], [-9.77, 1.75, 17.69], [-8.65, -2.65, 18.04], [-9.74, -5.13, 18.06], [-4.92, 2.76, 32.4], [-3.12, -1.45, 33.18], [-2.97, 0.2, 31.72], [-3.19, 3.43, 31.33], [-2.27, -0.11, 29.67], [-5.65, 1.49, 29.31], [-1.8, 1.4, 28.05], [-3.85, 2.17, 28.05], [-5.66, 1.48, 26.77], [-2.22, -0.08, 26.41], [-3.3, 3.04, 24.84], [-2.86, 0.85, 24.49], [-4.62, 1.99, 23.2], [-2.77, -0.93, 23.18], [-2.79, 0.87, 21.91], [-3.37, 3.04, 21.56], [-2.18, -0.17, 19.86], [-5.64, 1.54, 19.72], [-6.65, 0.25, 32.4], [-7.0, 2.31, 33.18], [-4.7, -2.3, 31.72], [-4.92, 0.93, 31.33], [-6.15, 3.64, 29.67], [-7.37, -1.01, 29.31], [-3.52, -1.11, 28.05], [-5.58, -0.33, 28.05], [-7.38, -1.02, 26.77], [-6.1, 3.68, 26.41], [-5.03, 0.54, 24.84], [-4.58, -1.63, 24.48], [-6.34, -0.51, 23.17], [-6.66, 2.8, 23.24], [-4.6, -1.67, 21.93], [-4.95, 0.5, 21.55], [-6.08, 3.68, 20.09], [-7.46, -0.94, 19.57], [-8.37, -2.25, 32.4], [-8.73, -0.19, 33.18], [-8.59, 1.45, 31.72], [-6.64, -1.57, 31.33], [-7.88, 1.14, 29.67], [-9.1, -3.51, 29.31], [-7.41, 2.65, 28.05], [-7.3, -2.83, 28.05], [-9.11, -3.52, 26.77], [-7.83, 1.17, 26.41], [-6.75, -1.96, 24.82], [-8.47, 2.1, 24.48], [-8.07, -3.0, 23.17], [-8.39, 0.29, 23.2], [-8.47, 2.12, 21.92], [-6.77, -1.98, 21.48], [-7.65, 1.11, 20.19], [-9.67, -3.53, 20.07], [-10.1, -4.75, 32.4], [-10.46, -2.7, 33.18], [-10.31, -1.05, 31.72], [-8.37, -4.07, 31.33], [-9.61, -1.36, 29.67], [-10.83, -6.01, 29.31], [-9.14, 0.15, 28.05], [-11.19, 0.92, 28.05], [-10.84, -6.02, 26.77], [-9.55, -1.33, 26.41], [-8.48, -4.45, 24.83], [-10.18, -0.39, 24.49], [-9.77, -5.49, 23.24], [-10.1, -2.19, 23.2], [-10.2, -0.41, 21.9], [-8.51, -4.52, 21.53], [-9.53, -1.37, 19.86], [-0.35, 0.8, 20.28], [-3.19, 5.26, 32.4], [-1.39, 1.06, 33.18], [-1.25, 2.7, 31.72], [-12.26, -0.32, 31.33], [-11.33, -3.87, 29.67], [-3.92, 4.0, 29.31], [-10.86, -2.36, 28.05], [-2.12, 4.67, 28.05], [-3.93, 3.98, 26.77], [-11.28, -3.83, 26.41], [-12.36, -0.7, 24.85], [-11.92, -2.87, 24.48], [-2.91, 4.52, 23.22], [-1.03, 1.58, 23.23], [-11.96, -2.85, 21.94], [-12.4, -0.68, 21.61], [-11.72, -3.44, 19.87], [-4.05, 3.81, 19.58]], "relaxed_positions_A": [[-3.12, -0.89, 7.14], [-4.3, 2.96, 7.19], [-3.13, 4.74, 7.32], [-5.37, 0.66, 7.42], [-7.52, 1.2, 7.74], [-6.38, 3.03, 8.22], [-4.31, -0.67, 9.21], [-4.33, 4.32, 9.27], [-4.33, 1.93, 9.58], [-6.49, 0.71, 9.7], [-6.43, 3.34, 10.6], [-3.32, 5.22, 10.94], [-3.32, -0.63, 11.51], [-7.48, 1.64, 11.47], [-4.34, 3.45, 11.83], [-5.3, 1.04, 11.89], [-3.12, 5.2, 13.19], [-6.49, 2.82, 13.21], [-3.15, -1.63, 13.58], [-7.66, 0.67, 13.59], [-5.48, 1.08, 14.16], [-4.29, 2.95, 14.53], [-2.13, -0.69, 15.34], [-4.35, -1.94, 15.44], [-6.54, 1.96, 15.86], [-4.28, 0.7, 15.94], [-4.15, 3.49, 16.94], [-3.34, -0.98, 17.13], [-1.11, -0.52, 17.88], [-5.24, 1.73, 17.6], [-6.46, 3.54, 18.01], [-7.63, 1.24, 18.11], [-11.76, -0.89, 7.14], [-10.77, -3.3, 7.19], [-9.61, -1.52, 7.32], [-1.06, 0.66, 7.42], [-3.2, 1.2, 7.74], [-2.06, 3.03, 8.22], [-2.15, 5.59, 9.21], [-10.81, -1.93, 9.27], [-10.8, -4.32, 9.58], [-2.17, 0.71, 9.7], [-2.12, 3.34, 10.6], [-9.8, -1.03, 10.94], [-11.95, -0.63, 11.51], [-3.16, 1.64, 11.47], [-10.81, -2.8, 11.83], [-0.98, 1.04, 11.89], [-9.62, -1.03, 13.21], [-2.17, 2.83, 13.21], [-11.78, -1.62, 13.63], [-3.34, 0.67, 13.57], [-1.14, 1.05, 14.11], [-10.75, -3.33, 14.46], [-10.77, -0.64, 15.4], [-2.14, 4.34, 15.53], [-2.24, 1.97, 15.73], [-10.78, -5.62, 15.88], [-10.72, -2.83, 16.8], [-11.92, -1.0, 17.3], [-9.85, -0.48, 17.9], [-1.04, 1.67, 17.47], [-2.04, 3.44, 18.21], [-3.18, 0.98, 18.18], [-7.44, -0.89, 7.14], [-6.45, -3.3, 7.19], [-5.29, -1.52, 7.32], [-9.69, 0.66, 7.42], [-9.67, -5.05, 7.74], [-8.54, -3.22, 8.22], [-8.63, -0.67, 9.21], [-6.49, -1.93, 9.27], [-8.64, 1.93, 9.58], [-10.81, 0.71, 9.7], [-8.59, -2.91, 10.6], [-5.48, -1.03, 10.94], [-7.63, -0.63, 11.51], [-9.64, -4.61, 11.47], [-6.5, -2.8, 11.83], [-9.61, 1.04, 11.89], [-5.3, -1.04, 13.19], [-8.64, -3.43, 13.21], [-7.47, -1.62, 13.61], [-9.77, -5.59, 13.56], [-9.79, 1.08, 14.18], [-6.43, -3.31, 14.5], [-6.44, -0.65, 15.36], [-8.64, -1.88, 15.49], [-8.7, -4.25, 15.83], [-8.67, 0.7, 16.01], [-6.42, -2.83, 16.86], [-7.56, -0.92, 17.23], [-5.48, -0.45, 17.87], [-9.76, 1.75, 17.72], [-8.62, -2.63, 18.03], [-9.74, -5.13, 18.04], [-4.93, 2.76, 32.41], [-3.13, -1.44, 33.19], [-2.98, 0.21, 31.73], [-3.2, 3.44, 31.34], [-2.28, -0.11, 29.69], [-5.66, 1.5, 29.32], [-1.81, 1.4, 28.06], [-3.86, 2.18, 28.06], [-5.67, 1.49, 26.79], [-2.22, -0.07, 26.43], [-3.32, 3.05, 24.87], [-2.86, 0.87, 24.51], [-4.63, 2.0, 23.23], [-2.77, -0.93, 23.22], [-2.81, 0.87, 21.96], [-3.38, 3.04, 21.6], [-2.17, -0.16, 19.88], [-5.64, 1.55, 19.74], [-6.65, 0.26, 32.41], [-7.01, 2.31, 33.19], [-4.71, -2.29, 31.73], [-4.93, 0.94, 31.34], [-6.16, 3.65, 29.69], [-7.38, -1.0, 29.32], [-3.53, -1.1, 28.06], [-5.59, -0.32, 28.06], [-7.39, -1.01, 26.79], [-6.11, 3.68, 26.43], [-5.04, 0.54, 24.86], [-4.59, -1.63, 24.51], [-6.35, -0.5, 23.21], [-6.66, 2.81, 23.26], [-4.59, -1.66, 21.97], [-4.96, 0.5, 21.57], [-6.08, 3.7, 20.1], [-7.46, -0.92, 19.59], [-8.38, -2.24, 32.41], [-8.74, -0.19, 33.19], [-8.59, 1.46, 31.73], [-6.65, -1.56, 31.34], [-7.89, 1.14, 29.69], [-9.11, -3.5, 29.32], [-7.42, 2.65, 28.06], [-7.31, -2.82, 28.06], [-9.12, -3.51, 26.79], [-7.84, 1.18, 26.43], [-6.76, -1.95, 24.85], [-8.48, 2.11, 24.5], [-8.07, -2.98, 23.21], [-8.4, 0.3, 23.23], [-8.49, 2.12, 21.96], [-6.77, -1.98, 21.49], [-7.66, 1.14, 20.23], [-9.62, -3.55, 20.04], [-10.11, -4.74, 32.41], [-10.47, -2.69, 33.19], [-10.32, -1.04, 31.73], [-8.38, -4.06, 31.34], [-9.61, -1.36, 29.69], [-10.84, -6.0, 29.32], [-9.14, 0.15, 28.06], [-11.2, 0.93, 28.06], [-10.85, -6.02, 26.79], [-9.56, -1.32, 26.43], [-8.49, -4.45, 24.86], [-10.19, -0.39, 24.52], [-9.78, -5.48, 23.27], [-10.11, -2.17, 23.22], [-10.2, -0.39, 21.94], [-8.53, -4.51, 21.57], [-9.53, -1.37, 19.9], [-0.3, 0.76, 20.21], [-3.2, 5.27, 32.41], [-1.4, 1.06, 33.19], [-1.26, 2.71, 31.73], [-12.26, -0.31, 31.34], [-11.34, -3.86, 29.69], [-3.93, 4.0, 29.32], [-10.87, -2.35, 28.06], [-2.13, 4.68, 28.06], [-3.94, 3.99, 26.79], [-11.29, -3.82, 26.43], [-12.37, -0.7, 24.88], [-11.94, -2.87, 24.53], [-2.92, 4.54, 23.27], [-1.04, 1.59, 23.24], [-11.98, -2.82, 22.03], [-12.4, -0.67, 21.62], [-11.69, -3.45, 19.96], [-4.04, 3.85, 19.63]], "largest_force_eV_per_A": 0.031}, "notes_on_the_results": {"warnings": ["Alone, the slab of NiS has rearranged, moving an atom of Ni by 1.4 Å. Its bare levels are that slab's, and the work is measured against it."]}, "run_times": ["structure search with the learned potential PET-MAD and D3 (186 atoms): 406 s on 16 vCPUs (AMD EPYC).", "r²SCAN+rVV10 relaxation of a slab in our DFT code, 7 runs (90 to 186 atoms): 139 to 1,331 s each on 16 vCPUs (AMD EPYC, Intel Xeon).", "r²SCAN+rVV10 single point of a slab in our DFT code, 3 runs (186 atoms): 325 to 675 s each on 60 vCPUs (AMD EPYC).", "r²SCAN+rVV10 single point of a slab in our DFT code, 4 runs (90 to 96 atoms): 121 to 209 s each on 16 vCPUs (AMD EPYC, Intel Xeon)."]}